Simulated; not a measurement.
{"formula": "Cs3Ca2InCl9", "space_group": "P-3m1", "property": "magnetic ground state among collinear orders", "method": {"name": "r²SCAN+rVV10", "program": "dft", "known_error": "On insulators without a U in our tests, it told rightly whether a magnet has a net moment or is an antiferromagnet in 124 of 135, missed measured ordered moments by 0.4 μB on average, and gave an order to 9 of 22 that really have none. Its competing phases and elements may have used any of our builds. Put on one zero, their energies agreed within 0.13 meV per atom in nine of ten, but about one magnetic run in fifty ended in another state."}, "notes": ["The moments are spins alone, and a site's is that within a sphere whose radius is about 0.4 of its atom's shortest bond.", "A label such as Cl2 counts that element's sites, in the structure's order.", "The nearest spins form triangles, whose three spins can't all be opposed. So a non-collinear order, which this search leaves out, may be lower."], "caution": "Some of these results are doubtful; see the notes after them.", "values": {"magnetic_order": "antiferromagnetic", "kind_of_order_is_decided_in_this_method": true, "net_moment_μB_per_formula_unit": 0.0, "site_moments_μB": {"In": [0.33, -0.33], "Cl2": [0.06, -0.06]}, "list_of_orders": [{"order": "the ground state's order (spins opposed in 2/3 of the In–In pairs at 7.61 Å and none at 9.33 Å)", "energy_meV_per_magnetic_atom": -3.7}, {"order": "spins opposed in 2/3 of the In–In pairs at 7.61 Å and all at 9.33 Å", "energy_meV_per_magnetic_atom": -3.6}, {"order": "spins opposed in none of the In–In pairs at 7.61 Å and all at 9.33 Å", "energy_meV_per_magnetic_atom": -0.4}, {"order": "parallel spins", "energy_meV_per_magnetic_atom": 0}]}, "structure": {"cell": {"a": 7.613, "c": 9.326}, "sites": [["Cs", "1a", 0, 0, 0], ["Cs", "2d", "1/3", "2/3", 0.336], ["Ca", "2d", "1/3", "2/3", 0.836], ["In", "1b", 0, 0, 0.5], ["Cl", "3e", 0.5, 0, 0], ["Cl", "6i", 0.1676, 0.8324, 0.668]], "relaxed_in": "r²SCAN+rVV10", "starting_structure": "a calculated one from the Alexandria database"}, "ground_state": {"method": "r²SCAN+rVV10", "program": "dft", "energy_above_hull_meV_per_atom": 62}, "notes_on_the_results": {"notes": ["By their coarse meshes of k-points, the list's energies can be several meV off.", "Spins are opposed in 2/3 of the In–In pairs at 7.61 Å and in none at 9.33 Å. The spins form alternating (100) layers, 6.6 Å apart. With its spins parallel, the net moment is 1.00 μB per formula unit, which counts the spin outside the spheres too.", "This is the lowest state found from five collinear starts. The list's distances and energies, per In, are from rougher runs with fewer k-points, on the structure relaxed from parallel spins. With the full k-points, and relaxed only where that promised a gain, this state lies 3.7 meV per In below parallel spins. Relaxing this order promised next to no gain, so its structure is the one to which the parallel start relaxed. The list leaves out the state without moments, which lies at +116.", "At its size, the gap in r²SCAN+rVV10 is typically 20 to 40% too narrow, by our tests, and can be under half the real one."]}}